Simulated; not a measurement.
{"formula": "Ta5W4Fe", "space_group": "P4/mmm", "property": "magnetic moments under pressure", "method": {"name": "r²SCAN, from cells of slightly less and more volume with the shape and atoms relaxed, at 0 K", "program": "dft", "known_error": "In our tests of r²SCAN on three strongly magnetic metals, the net moment's fall with pressure was within 12% of the measured one in two of them, but three times too small in YFe₂, and in 29 crystals whose d ln m/d ln V was 1 or more, another meta-GGA found no magnetic order in half, and typically differed by a factor of two in the rest."}, "notes": ["The values leave out spin–orbit coupling.", "The remaining notes are on the crystal's structure and ground state.", "r²SCAN puts the magnetic metals Cr, Fe and Co too low in energy beside many of their compounds, so one that has been made can seem unstable, most of all where that element is among its competing phases.", "r²SCAN can give a metal moments that are too large, or that the real one lacks, and can choose the wrong order."], "caution": "Some of these results are doubtful; see the notes after them.", "values": {"log_moment_slope_with_log_volume": 3.19, "hydrostatic_bulk_modulus_GPa": 245}, "structure": {"cell": {"a": 3.207, "c": 15.907}, "sites": [["Ta", "1a", 0, 0, 0], ["Ta", "2g", 0, 0, 0.2041], ["Ta", "2g", 0, 0, 0.4059], ["W", "2h", 0.5, 0.5, 0.1016], ["W", "2h", 0.5, 0.5, 0.3056], ["Fe", "1d", 0.5, 0.5, 0.5]], "relaxed_in": "r²SCAN", "starting_structure": "a calculated one from the Alexandria database"}, "ground_state": {"method": "r²SCAN", "program": "dft", "energy_above_hull_meV_per_atom": 23, "magnetic_order": "antiferromagnetic", "kind_of_order_is_decided_in_this_method": false}, "notes_on_the_results": {"notes": ["With 2% less and more volume (steps of 0.02 in ln V), and the shape and atoms relaxed, in the same magnetic order, the pressure changes by +5.12 and −4.68 GPa, which is a bulk modulus of 245 GPa. Each 1% of volume changes a by 0.33% and c by 0.33%.", "The integral of the spin density's size, which is 0.28 μB per atom, changes by −6.14% when squeezed and by +6.62% when stretched, so d ln m/d ln V is 3.19.", "Its elastic constants didn't settle whether the structure is mechanically stable, and these results are for it with its symmetry kept.", "The remaining notes are on the crystal's structure and ground state.", "The magnetic order is undecided, since the lowest states are too close to rank with confidence."]}, "run_times": {"this_property": ["r²SCAN relaxation in a fixed cell, 5 runs (20 atoms, 256 k-points, spin-polarised): from 50 s (2 steps) to 92 s (3 steps) on 16 vCPUs (AMD EPYC), summing to 5.8 min."]}}